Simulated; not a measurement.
{"formula": "Ca3Si2P4", "space_group": "P2_1/c", "property": "infrared spectrum", "method": {"name": "r²SCAN, from the harmonic vibrations at Γ and the Born charges", "program": "dft", "known_error": "In our tests of r²SCAN on 200 measured infrared and Raman lines of 41 crystals, half of the frequencies were within 1.6% and nine in ten within 7%, soft ones worst, but no intensity was compared with a measurement."}, "notes": ["By symmetry, the optical modes are 27Ag + 27Bg, seen in Raman spectra alone; and 26Au + 25Bu, seen in infrared spectra alone.", "Only a few kinds of bond are examined in naming a mode's motion, so it may also stretch others.", "The lines are at their harmonic, transverse frequencies. Stability away from Γ wasn't calculated. Intensities are areas, averaged over directions and for a mole of the formula as it's written. A relative one has the largest as 100, and is null where symmetry forbids the line. Brackets give the direction of the field that is absorbed. Only the main shares of the kinetic energy are given.", "The remaining notes are on the crystal's structure and ground state.", "The gap in r²SCAN is typically 20 to 30% too narrow, by our tests."], "caution": "Some of these results are doubtful; see the notes after them.", "values": {"infrared_active_lines": 51, "strongest_line_cm-1": 469, "its_intensity_km_per_mol": 618, "total_intensity_km_per_mol": 5095, "highest_polar_longitudinal_frequency_cm-1": 516, "lines": [{"frequency_cm-1": 70, "symmetry": "Ag", "relative_intensity": null, "raman_active": true, "kinetic_energy": "P 41%, Ca 34%, Si 25%"}, {"frequency_cm-1": 73, "symmetry": "Au (∥ b)", "relative_intensity": 0, "raman_active": false, "kinetic_energy": "Ca 54%, P 39%"}, {"frequency_cm-1": 86, "symmetry": "Ag", "relative_intensity": null, "raman_active": true, "kinetic_energy": "P 47%, Ca 27%, Si 26%"}, {"frequency_cm-1": 88, "symmetry": "Au (∥ b)", "relative_intensity": 0, "raman_active": false, "kinetic_energy": "Ca 65%, P 28%"}, {"frequency_cm-1": 112, "symmetry": "Bg", "relative_intensity": null, "raman_active": true, "kinetic_energy": "Ca 43%, P 39%, Si 17%"}, {"frequency_cm-1": 117, "symmetry": "Bg", "relative_intensity": null, "raman_active": true, "kinetic_energy": "Ca 59%, P 32%"}, {"frequency_cm-1": 119, "symmetry": "Ag", "relative_intensity": null, "raman_active": true, "kinetic_energy": "Ca 58%, P 32%"}, {"frequency_cm-1": 122, "symmetry": "Bu (⊥ b)", "relative_intensity": 6, "raman_active": false, "kinetic_energy": "Ca 65%, P 29%"}, {"frequency_cm-1": 125, "symmetry": "Bg", "relative_intensity": null, "raman_active": true, "kinetic_energy": "Ca 65%, P 27%"}, {"frequency_cm-1": 125, "symmetry": "Bu (⊥ b)", "relative_intensity": 0, "raman_active": false, "kinetic_energy": "Ca 53%, P 40%"}, {"frequency_cm-1": 129, "symmetry": "Ag", "relative_intensity": null, "raman_active": true, "kinetic_energy": "Ca 82%, P 15%"}, {"frequency_cm-1": 131, "symmetry": "Au (∥ b)", "relative_intensity": 0, "raman_active": false, "kinetic_energy": "Ca 62%, P 36%"}, {"frequency_cm-1": 135, "symmetry": "Bu (⊥ b)", "relative_intensity": 10, "raman_active": false, "kinetic_energy": "Ca 46%, P 33%, Si 21%"}, {"frequency_cm-1": 141, "symmetry": "Bg", "relative_intensity": null, "raman_active": true, "kinetic_energy": "Ca 69%, P 20%"}, {"frequency_cm-1": 142, "symmetry": "Ag", "relative_intensity": null, "raman_active": true, "kinetic_energy": "Ca 75%"}, {"frequency_cm-1": 142, "symmetry": "Au (∥ b)", "relative_intensity": 0, "raman_active": false, "kinetic_energy": "Ca 92%"}, {"frequency_cm-1": 145, "symmetry": "Bu (⊥ b)", "relative_intensity": 3, "raman_active": false, "kinetic_energy": "Ca 86%"}, {"frequency_cm-1": 148, "symmetry": "Ag", "relative_intensity": null, "raman_active": true, "kinetic_energy": "Ca 55%, P 36%"}, {"frequency_cm-1": 149, "symmetry": "Bg", "relative_intensity": null, "raman_active": true, "kinetic_energy": "Ca 75%, P 16%"}, {"frequency_cm-1": 149, "symmetry": "Bu (⊥ b)", "relative_intensity": 11, "raman_active": false, "kinetic_energy": "Ca 67%, P 24%"}, {"frequency_cm-1": 151, "symmetry": "Ag", "relative_intensity": null, "raman_active": true, "kinetic_energy": "Ca 77%, P 19%"}, {"frequency_cm-1": 152, "symmetry": "Au (∥ b)", "relative_intensity": 0, "raman_active": false, "kinetic_energy": "Ca 88%"}, {"frequency_cm-1": 154, "symmetry": "Bg", "relative_intensity": null, "raman_active": true, "kinetic_energy": "Ca 92%"}, {"frequency_cm-1": 156, "symmetry": "Ag", "relative_intensity": null, "raman_active": true, "kinetic_energy": "Ca 64%, P 26%"}, {"frequency_cm-1": 157, "symmetry": "Bg", "relative_intensity": null, "raman_active": true, "kinetic_energy": "Ca 59%, P 26%"}, {"frequency_cm-1": 162, "symmetry": "Bg", "relative_intensity": null, "raman_active": true, "kinetic_energy": "Ca 67%, P 25%"}, {"frequency_cm-1": 163, "symmetry": "Au (∥ b)", "relative_intensity": 1, "raman_active": false, "kinetic_energy": "P 39%, Ca 36%, Si 25%"}, {"frequency_cm-1": 164, "symmetry": "Bu (⊥ b)", "relative_intensity": 4, "raman_active": false, "kinetic_energy": "Ca 77%, P 18%"}, {"frequency_cm-1": 165, "symmetry": "Bu (⊥ b)", "relative_intensity": 9, "raman_active": false, "kinetic_energy": "Ca 58%, P 25%, Si 17%"}, {"frequency_cm-1": 167, "symmetry": "Au (∥ b)", "relative_intensity": 1, "raman_active": false, "kinetic_energy": "Ca 54%, P 25%, Si 22%"}, {"frequency_cm-1": 168, "symmetry": "Bg", "relative_intensity": null, "raman_active": true, "kinetic_energy": "Ca 39%, P 38%, Si 23%"}, {"frequency_cm-1": 170, "symmetry": "Bu (⊥ b)", "relative_intensity": 12, "raman_active": false, "kinetic_energy": "Ca 66%, P 21%"}, {"frequency_cm-1": 172, "symmetry": "Ag", "relative_intensity": null, "raman_active": true, "kinetic_energy": "Ca 61%, Si 21%, P 18%"}, {"frequency_cm-1": 173, "symmetry": "Bg", "relative_intensity": null, "raman_active": true, "kinetic_energy": "Ca 65%, P 19%, Si 17%"}, {"frequency_cm-1": 175, "symmetry": "Au (∥ b)", "relative_intensity": 0, "raman_active": false, "kinetic_energy": "Ca 74%, Si 15%"}, {"frequency_cm-1": 178, "symmetry": "Ag", "relative_intensity": null, "raman_active": true, "kinetic_energy": "Ca 82%"}, {"frequency_cm-1": 184, "symmetry": "Au (∥ b)", "relative_intensity": 3, "raman_active": false, "kinetic_energy": "Ca 53%, Si 28%, P 20%"}, {"frequency_cm-1": 188, "symmetry": "Bg", "relative_intensity": null, "raman_active": true, "kinetic_energy": "Si 42%, P 35%, Ca 22%"}, {"frequency_cm-1": 190, "symmetry": "Bu (⊥ b)", "relative_intensity": 11, "raman_active": false, "kinetic_energy": "Ca 45%, P 39%, Si 16%"}, {"frequency_cm-1": 191, "symmetry": "Ag", "relative_intensity": null, "raman_active": true, "kinetic_energy": "Si 48%, P 29%, Ca 23%"}, {"frequency_cm-1": 197, "symmetry": "Bu (⊥ b)", "relative_intensity": 13, "raman_active": false, "kinetic_energy": "Si 43%, P 40%, Ca 17%"}, {"frequency_cm-1": 197, "symmetry": "Bg", "relative_intensity": null, "raman_active": true, "kinetic_energy": "Ca 52%, P 47%"}, {"frequency_cm-1": 199, "symmetry": "Au (∥ b)", "relative_intensity": 29, "raman_active": false, "kinetic_energy": "Ca 60%, P 33%"}, {"frequency_cm-1": 204, "symmetry": "Ag", "relative_intensity": null, "raman_active": true, "kinetic_energy": "P 41%, Ca 39%, Si 21%"}, {"frequency_cm-1": 205, "symmetry": "Bu (⊥ b)", "relative_intensity": 9, "raman_active": false, "kinetic_energy": "P 52%, Ca 40%"}, {"frequency_cm-1": 207, "symmetry": "Au (∥ b)", "relative_intensity": 15, "raman_active": false, "kinetic_energy": "P 48%, Si 31%, Ca 21%"}, {"frequency_cm-1": 210, "symmetry": "Au (∥ b)", "relative_intensity": 5, "raman_active": false, "kinetic_energy": "P 70%, Ca 27%"}, {"frequency_cm-1": 211, "symmetry": "Ag", "relative_intensity": null, "raman_active": true, "kinetic_energy": "P 73%, Ca 23%"}, {"frequency_cm-1": 216, "symmetry": "Bu (⊥ b)", "relative_intensity": 2, "raman_active": false, "kinetic_energy": "P 59%, Si 25%, Ca 16%"}, {"frequency_cm-1": 217, "symmetry": "Bg", "relative_intensity": null, "raman_active": true, "kinetic_energy": "P 67%, Ca 17%, Si 16%"}, {"frequency_cm-1": 222, "symmetry": "Au (∥ b)", "relative_intensity": 10, "raman_active": false, "kinetic_energy": "P 77%, Ca 20%"}, {"frequency_cm-1": 226, "symmetry": "Ag", "relative_intensity": null, "raman_active": true, "kinetic_energy": "P 61%, Ca 34%"}, {"frequency_cm-1": 227, "symmetry": "Ag", "relative_intensity": null, "raman_active": true, "kinetic_energy": "Ca 46%, P 44%"}, {"frequency_cm-1": 232, "symmetry": "Bg", "relative_intensity": null, "raman_active": true, "kinetic_energy": "P 67%, Ca 25%"}, {"frequency_cm-1": 232, "symmetry": "Bu (⊥ b)", "relative_intensity": 0, "raman_active": false, "kinetic_energy": "P 77%"}, {"frequency_cm-1": 232, "symmetry": "Au (∥ b)", "relative_intensity": 3, "raman_active": false, "kinetic_energy": "P 57%, Ca 23%, Si 21%"}, {"frequency_cm-1": 233, "symmetry": "Ag", "relative_intensity": null, "raman_active": true, "kinetic_energy": "P 62%, Ca 26%"}, {"frequency_cm-1": 236, "symmetry": "Bg", "relative_intensity": null, "raman_active": true, "kinetic_energy": "P 73%, Ca 17%"}, {"frequency_cm-1": 237, "symmetry": "Bu (⊥ b)", "relative_intensity": 74, "raman_active": false, "kinetic_energy": "P 54%, Ca 42%"}, {"frequency_cm-1": 246, "symmetry": "Au (∥ b)", "relative_intensity": 3, "raman_active": false, "kinetic_energy": "P 70%, Ca 29%"}, {"frequency_cm-1": 246, "symmetry": "Bg", "relative_intensity": null, "raman_active": true, "kinetic_energy": "P 64%, Ca 31%"}, {"frequency_cm-1": 247, "symmetry": "Ag", "relative_intensity": null, "raman_active": true, "kinetic_energy": "P 87%"}, {"frequency_cm-1": 250, "symmetry": "Bu (⊥ b)", "relative_intensity": 16, "raman_active": false, "kinetic_energy": "P 58%, Ca 35%"}, {"frequency_cm-1": 251, "symmetry": "Ag", "relative_intensity": null, "raman_active": true, "kinetic_energy": "P 68%, Ca 30%"}, {"frequency_cm-1": 254, "symmetry": "Au (∥ b)", "relative_intensity": 9, "raman_active": false, "kinetic_energy": "P 78%, Ca 18%"}, {"frequency_cm-1": 255, "symmetry": "Au (∥ b)", "relative_intensity": 12, "raman_active": false, "kinetic_energy": "P 54%, Ca 34%"}, {"frequency_cm-1": 256, "symmetry": "Bu (⊥ b)", "relative_intensity": 21, "raman_active": false, "kinetic_energy": "P 58%, Ca 33%"}, {"frequency_cm-1": 257, "symmetry": "Bg", "relative_intensity": null, "raman_active": true, "kinetic_energy": "P 68%, Ca 20%"}, {"frequency_cm-1": 263, "symmetry": "Bg", "relative_intensity": null, "raman_active": true, "kinetic_energy": "P 62%, Ca 26%"}, {"frequency_cm-1": 269, "symmetry": "Au (∥ b)", "relative_intensity": 56, "raman_active": false, "kinetic_energy": "P 72%, Ca 23%"}, {"frequency_cm-1": 271, "symmetry": "Bu (⊥ b)", "relative_intensity": 57, "raman_active": false, "kinetic_energy": "P 66%, Ca 31%"}, {"frequency_cm-1": 273, "symmetry": "Bg", "relative_intensity": null, "raman_active": true, "kinetic_energy": "P 70%, Ca 28%"}, {"frequency_cm-1": 274, "symmetry": "Ag", "relative_intensity": null, "raman_active": true, "kinetic_energy": "P 65%, Ca 32%"}, {"frequency_cm-1": 277, "symmetry": "Au (∥ b)", "relative_intensity": 17, "raman_active": false, "kinetic_energy": "P 54%, Si 23%, Ca 23%"}, {"frequency_cm-1": 287, "symmetry": "Ag", "relative_intensity": null, "raman_active": true, "kinetic_energy": "P 69%, Ca 19%"}, {"frequency_cm-1": 289, "symmetry": "Bg", "relative_intensity": null, "raman_active": true, "kinetic_energy": "P 63%, Ca 22%"}, {"frequency_cm-1": 300, "symmetry": "Bu (⊥ b)", "relative_intensity": 11, "raman_active": false, "kinetic_energy": "P 70%, Ca 27%"}, {"frequency_cm-1": 330, "symmetry": "Ag", "relative_intensity": null, "raman_active": true, "kinetic_energy": "P 91%"}, {"frequency_cm-1": 332, "symmetry": "Bu (⊥ b)", "relative_intensity": 3, "raman_active": false, "kinetic_energy": "P 90%"}, {"frequency_cm-1": 335, "symmetry": "Au (∥ b)", "relative_intensity": 1, "raman_active": false, "kinetic_energy": "P 92%"}, {"frequency_cm-1": 336, "symmetry": "Bg", "relative_intensity": null, "raman_active": true, "kinetic_energy": "P 92%"}, {"frequency_cm-1": 351, "symmetry": "Bu (⊥ b)", "relative_intensity": 16, "raman_active": false, "kinetic_energy": "P 77%, Si 22%", "motion": "stretches Si–P"}, {"frequency_cm-1": 351, "symmetry": "Ag", "relative_intensity": null, "raman_active": true, "kinetic_energy": "P 78%, Si 21%", "motion": "stretches Si–P"}, {"frequency_cm-1": 352, "symmetry": "Au (∥ b)", "relative_intensity": 3, "raman_active": false, "kinetic_energy": "P 83%, Si 16%", "motion": "stretches Si–P"}, {"frequency_cm-1": 353, "symmetry": "Bg", "relative_intensity": null, "raman_active": true, "kinetic_energy": "P 81%, Si 18%", "motion": "stretches Si–P"}, {"frequency_cm-1": 401, "symmetry": "Ag", "relative_intensity": null, "raman_active": true, "kinetic_energy": "Si 52%, P 48%", "motion": "stretches Si–P"}, {"frequency_cm-1": 401, "symmetry": "Bu (⊥ b)", "relative_intensity": 96, "raman_active": false, "kinetic_energy": "Si 52%, P 48%", "motion": "stretches Si–P"}, {"frequency_cm-1": 410, "symmetry": "Au (∥ b)", "relative_intensity": 52, "raman_active": false, "kinetic_energy": "Si 55%, P 45%", "motion": "stretches Si–P"}, {"frequency_cm-1": 415, "symmetry": "Ag", "relative_intensity": null, "raman_active": true, "kinetic_energy": "Si 58%, P 40%", "motion": "stretches Si–P"}, {"frequency_cm-1": 418, "symmetry": "Bu (⊥ b)", "relative_intensity": 9, "raman_active": false, "kinetic_energy": "Si 55%, P 43%", "motion": "stretches Si–P"}, {"frequency_cm-1": 418, "symmetry": "Bg", "relative_intensity": null, "raman_active": true, "kinetic_energy": "Si 63%, P 36%", "motion": "stretches Si–P"}, {"frequency_cm-1": 428, "symmetry": "Au (∥ b)", "relative_intensity": 17, "raman_active": false, "kinetic_energy": "Si 65%, P 35%", "motion": "stretches Si–P"}, {"frequency_cm-1": 434, "symmetry": "Bg", "relative_intensity": null, "raman_active": true, "kinetic_energy": "Si 62%, P 37%", "motion": "stretches Si–P"}, {"frequency_cm-1": 437, "symmetry": "Au (∥ b)", "relative_intensity": 6, "raman_active": false, "kinetic_energy": "Si 63%, P 36%", "motion": "stretches Si–P"}, {"frequency_cm-1": 444, "symmetry": "Bg", "relative_intensity": null, "raman_active": true, "kinetic_energy": "Si 56%, P 43%", "motion": "stretches Si–P"}, {"frequency_cm-1": 455, "symmetry": "Ag", "relative_intensity": null, "raman_active": true, "kinetic_energy": "Si 63%, P 37%", "motion": "stretches Si–P"}, {"frequency_cm-1": 458, "symmetry": "Bu (⊥ b)", "relative_intensity": 65, "raman_active": false, "kinetic_energy": "Si 63%, P 37%", "motion": "stretches Si–P"}, {"frequency_cm-1": 468, "symmetry": "Au (∥ b)", "relative_intensity": 3, "raman_active": false, "kinetic_energy": "Si 63%, P 36%", "motion": "stretches Si–P"}, {"frequency_cm-1": 468, "symmetry": "Bg", "relative_intensity": null, "raman_active": true, "kinetic_energy": "Si 63%, P 36%", "motion": "stretches Si–P"}, {"frequency_cm-1": 469, "symmetry": "Bu (⊥ b)", "relative_intensity": 100, "raman_active": false, "kinetic_energy": "Si 63%, P 36%", "motion": "stretches Si–P"}, {"frequency_cm-1": 472, "symmetry": "Ag", "relative_intensity": null, "raman_active": true, "kinetic_energy": "Si 62%, P 37%", "motion": "stretches Si–P"}, {"frequency_cm-1": 505, "symmetry": "Bu (⊥ b)", "relative_intensity": 13, "raman_active": false, "kinetic_energy": "Si 87%", "motion": "stretches Si–Si"}, {"frequency_cm-1": 506, "symmetry": "Ag", "relative_intensity": null, "raman_active": true, "kinetic_energy": "Si 87%", "motion": "stretches Si–Si"}, {"frequency_cm-1": 516, "symmetry": "Au (∥ b)", "relative_intensity": 3, "raman_active": false, "kinetic_energy": "Si 92%", "motion": "stretches Si–Si"}, {"frequency_cm-1": 517, "symmetry": "Bg", "relative_intensity": null, "raman_active": true, "kinetic_energy": "Si 91%", "motion": "stretches Si–Si"}]}, "structure": {"cell": {"a": 7.092, "b": 17.241, "c": 6.931, "beta": 111.77}, "sites": [["Ca", "4e", 0.2168, 0.1837, 0.012], ["Ca", "4e", 0.256, 0.0623, 0.5117], ["Ca", "4e", 0.2613, 0.5581, 0.5046], ["Si", "4e", 0.212, 0.6282, 0.0287], ["Si", "4e", 0.316, 0.7416, 0.9145], ["P", "4e", 0.0102, 0.5615, 0.7563], ["P", "4e", 0.0453, 0.686, 0.2216], ["P", "4e", 0.4927, 0.5681, 0.2389], ["P", "4e", 0.4992, 0.6994, 0.7234]], "relaxed_in": "r²SCAN", "starting_structure": "a calculated one from the Materials Project"}, "ground_state": {"method": "r²SCAN", "program": "dft", "energy_above_hull_meV_per_atom": 0, "magnetic_order": "none"}, "notes_on_the_results": {"notes": ["The second strongest line, at 401 cm⁻¹, is 96% as strong as the strongest, so a small error could make them change places.", "The Born charges, as means over directions and each element's atoms, are 2.40 for Ca, 1.84 for Si and −2.72 for P. A line's dipole needn't follow from the mean Born charges, since their principal values run from 1.72 to 3.05 for Ca, from 0.71 to 2.90 for Si and from −3.81 to −1.77 for P."]}, "run_times": {"this_property": ["r²SCAN DFPT Γ-point phonons, permittivity and Born charges with their ground state (36 atoms, 30 k-points, further k-points of its own for the field's response): 6.2 min on 16 vCPUs (AMD EPYC)."]}}